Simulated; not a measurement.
{"formula": "Ti2CrFeIr2Al2", "space_group": "P-4m2", "property": "relaxed structure and formation energy", "method": {"name": "r²SCAN", "program": "dft", "known_error": "On magnetic metals in our tests, it missed measured formation enthalpies by 0.08 eV per atom and volumes by 2% on average. Its competing phases and elements may have used any of our builds. Put on one zero, their energies agreed within 0.13 meV per atom in nine of ten, but about one magnetic run in fifty ended in another state."}, "notes": ["A learned potential took the relaxation's first steps, and DFT finished it. No distortion of lower symmetry was looked for, except any that an order of spins or orbitals brings, so the crystal may be unstable against one.", "The values with spin–orbit coupling rest on a further run, with no atom moved and the spins started along c. All the others leave it out.", "The hull is built from a list of measured and predicted phases of these elements, in the same method. Most of those were relaxed by a learned potential and then loosely by DFT, which in a few left the potential's cell as it was.", "In our tests the cohesive energies of 22 transition metals missed by 0.4 eV per atom on average, and a compound carries its elements' errors in proportion.", "The states at the Fermi level are averaged over about 0.1 eV.", "A label such as Ir1 counts that element's sites, in the structure's order.", "Our list of phases has no other structure of this formula, so none was compared.", "r²SCAN puts the magnetic metals Cr, Fe and Co too low in energy beside many of their compounds, so one that has been made can seem unstable, most of all where that element is among its competing phases. In our tests, the formation energies of CoSb, Co₂P, Zr₂Co, HfCo₂, FeGe, FeSi and Cr₃Si lay about 0.1 to 0.2 eV per atom above measured ones, but those of Pt's alloys with Cr or Fe (CrPt₃, FePt, FePt₃ and Fe₃Pt) lay about as far below.", "r²SCAN can give a metal moments that are too large, or that the real one lacks, and can choose the wrong order."], "structure": {"cell": {"a": 4.274, "c": 6.083}, "sites": [["Ti", "2g", 0, 0.5, 0.2623], ["Cr", "1a", 0, 0, 0], ["Fe", "1c", 0.5, 0.5, 0.5], ["Ir", "1b", 0.5, 0.5, 0], ["Ir", "1d", 0, 0, 0.5], ["Al", "2g", 0, 0.5, 0.7413]], "relaxed_in": "r²SCAN", "before_relaxation": {"source": "a calculated one from the Open Quantum Materials Database", "space_group": "P-4m2", "cell": {"a": 4.257, "c": 6.054}, "sites": [["Ti", "2g", 0, 0.5, 0.2547], ["Cr", "1a", 0, 0, 0], ["Fe", "1c", 0.5, 0.5, 0.5], ["Ir", "1b", 0.5, 0.5, 0], ["Ir", "1d", 0, 0, 0.5], ["Al", "2g", 0, 0.5, 0.7453]]}}, "values": {"formation_energy_eV_per_atom": -0.744, "energy_above_hull_meV_per_atom": 12, "cohesive_energy_eV_per_atom": 5.61, "band_gap_eV": 0.0, "states_at_fermi_level_per_eV_per_atom": 0.22, "unenhanced_sommerfeld_coefficient_mJ_per_K2_per_mol_of_atoms": 0.51, "density_g_per_cm3": 9.6, "volume_Å3_per_atom": 13.89, "magnetic_order": "antiferromagnetic", "kind_of_order_is_decided_in_this_method": true, "net_moment_μB_per_formula_unit": 0.0, "formation_energy_with_spin_orbit_eV_per_atom": -0.739, "band_gap_with_spin_orbit_eV": 0.0, "states_at_fermi_level_with_spin_orbit_per_eV_per_atom": 0.22, "dimensions_of_bonding": 3, "is_polar": false, "nearest_neighbours_Å": {"Ti–Fe": 2.58, "Ti–Ir": 2.58, "Fe–Al": 2.59, "Ir–Al": 2.59, "Cr–Al": 2.65}, "neighbours": {"Ti": "2 Fe at 2.58 Å, 4 Ir (2 at 2.58 and 2 at 2.67 Å), 2 Cr at 2.67 Å and 5 Al (1 at 2.91 and 4 at 3.02 Å)", "Cr": "4 Al at 2.65 Å, 4 Ti at 2.67 Å and 6 Ir (4 at 3.02 and 2 at 3.04 Å)", "Fe": "4 Ti at 2.58 Å, 4 Al at 2.59 Å and 6 Ir (4 at 3.02 and 2 at 3.04 Å)", "Ir1": "4 Al at 2.65 Å, 4 Ti at 2.67 Å, 4 Cr at 3.02 Å and 2 Fe at 3.04 Å", "Ir2": "4 Ti at 2.58 Å, 4 Al at 2.59 Å, 4 Fe at 3.02 Å and 2 Cr at 3.04 Å", "Al": "2 Fe at 2.59 Å, 4 Ir (2 at 2.59 and 2 at 2.65 Å), 2 Cr at 2.65 Å and 5 Ti (1 at 2.91 and 4 at 3.02 Å)"}, "lowest_mixture_of_other_formulas": [{"formula": "TiFeIrAl", "space_group": "F-43m", "share_of_atoms": 0.5, "formation_energy_eV_per_atom": -0.789, "structure_is_from": "Alexandria"}, {"formula": "Ti13Ir8Al9", "space_group": "R3m", "share_of_atoms": 0.162, "formation_energy_eV_per_atom": -0.921, "structure_is_by_analogy": true}, {"formula": "Cr", "share_of_atoms": 0.125}, {"formula": "Ir2TiAl", "space_group": "I4/mmm", "share_of_atoms": 0.12, "formation_energy_eV_per_atom": -1.078, "structure_is_from": "OQMD"}, {"formula": "Ti8Ir7Al15", "space_group": "Imm2", "share_of_atoms": 0.093, "formation_energy_eV_per_atom": -0.896, "structure_is_by_analogy": true}], "energy_above_that_mixture_meV_per_atom": 12}, "notes_on_the_results": {"notes": ["The formation energy is relative to ω-Ti (lower in r²SCAN than its usual form), antiferromagnetic bcc Cr, ferromagnetic bcc Fe, fcc Ir and fcc Al.", "It has no gap, as the valence and conduction bands overlap, by at least 0.35 eV.", "With spin–orbit coupling it has no gap, as the valence and conduction bands overlap by at least 0.32 eV. Without it there is none, as they overlap by at least 0.35 eV. The two overlaps come from different k-points, so a change in them needn't all be the coupling's."]}, "run_times": {"relaxation_and_ground_state": ["The learned potential PET-OMat, first guess at the structure, which DFT may not use (8 atoms): 9 s on 4 vCPUs (Intel Xeon).", "r²SCAN single point, 5 runs (8 atoms): from 11 s (392 k-points, light settings) to 30 s (768 k-points, spin-polarised) on 4 vCPUs (AMD EPYC), summing to 88 s.", "r²SCAN single point, 17 runs (spin-polarised): from 13 s (16 atoms, 200 k-points, light settings) to 89 s (32 atoms, 256 k-points) on 16 vCPUs (AMD EPYC), summing to 9.4 min.", "r²SCAN relaxation, 7 runs (spin-polarised): from 11 s (8 atoms, 360 k-points, 6 steps) to 85 s (32 atoms, 100 k-points, 5 steps) on 16 vCPUs (AMD EPYC), summing to 4.7 min.", "r²SCAN single point, 8 runs (8 atoms, spin-polarised): from 35 s (392 k-points, light settings) to 1.9 min (768 k-points) on 4 vCPUs (AMD EPYC), summing to 7.3 min.", "r²SCAN relaxation (8 atoms, 768 k-points, spin-polarised, 4 steps): 77 s on 16 vCPUs (AMD EPYC).", "r²SCAN single point with band energies, 3 runs (32 atoms, 256 k-points, spin-polarised): from 1.8 min (bands at 22 k-points) to 2.3 min (bands at 78 k-points) on 16 vCPUs (AMD EPYC), summing to 6.1 min.", "r²SCAN single point with density of states (32 atoms, 75 k-points, 600-point k-mesh for the density of states, spin-polarised): 80 s on 16 vCPUs (AMD EPYC).", "r²SCAN+SOC single point with density of states (32 atoms, 75 k-points, 600-point k-mesh for the density of states): 3.4 min on 16 vCPUs (AMD EPYC).", "r²SCAN+SOC single point with band energies (32 atoms, 75 k-points, bands at 13 k-points): 2.0 min on 16 vCPUs (AMD EPYC).", "Together these used 8.1 vCPU-hours."]}}